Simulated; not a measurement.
{"formula": "FeCo6Ge", "space_group": "P-6m2", "property": "relaxed structure and formation energy", "method": {"name": "r²SCAN", "program": "dft", "known_error": "On magnetic metals in our tests, it missed measured formation enthalpies by 0.08 eV per atom and volumes by 2% on average. Its competing phases and elements may have used one too. Put on one zero, their energies agreed within 0.13 meV per atom in nine of ten, but about one magnetic run in fifty ended in another state."}, "notes": ["A learned potential took the relaxation's first steps, and DFT finished it. No distortion of lower symmetry was looked for, except any that an order of spins or orbitals brings, so the crystal may be unstable against one.", "The hull is built from a list of measured and predicted phases of these elements, in the same method. Most of those were relaxed by a learned potential and then loosely by DFT, which in a few left the potential's cell as it was.", "In our tests the cohesive energies of 22 transition metals missed by 0.4 eV per atom on average, and a compound carries its elements' errors in proportion.", "The states at the Fermi level are averaged over about 0.1 eV.", "A label such as Co1 counts that element's sites, in the structure's order.", "The formation energy is relative to ferromagnetic bcc Fe, ferromagnetic fcc Co (lower in r²SCAN than its usual form) and diamond Ge.", "Our list of phases has no other structure of this formula, so none was compared.", "r²SCAN puts the magnetic metals Cr, Fe and Co too low in energy beside many of their compounds, so one that has been made can seem unstable, most of all where that element is among its competing phases. In our tests, the formation energies of CoSb, Co₂P, Zr₂Co, HfCo₂, FeGe, FeSi and Cr₃Si lay about 0.1 to 0.2 eV per atom above measured ones, but those of Pt's alloys with Cr or Fe (CrPt₃, FePt, FePt₃ and Fe₃Pt) lay about as far below.", "r²SCAN can give a metal moments that are too large, or that the real one lacks, and can choose the wrong order."], "values": {"formation_energy_eV_per_atom": 0.056, "energy_above_hull_meV_per_atom": 158, "cohesive_energy_eV_per_atom": 4.56, "band_gap_eV": 0.0, "states_at_fermi_level_per_eV_per_atom": 1.02, "unenhanced_sommerfeld_coefficient_mJ_per_K2_per_mol_of_atoms": 2.41, "density_g_per_cm3": 8.97, "volume_Å3_per_atom": 11.15, "magnetic_order": "ferromagnetic", "kind_of_order_is_decided_in_this_method": true, "net_moment_μB_per_formula_unit": 12.71, "dimensions_of_bonding": 3, "is_polar": false, "nearest_neighbours_Å": {"Co–Co": 2.49, "Co–Ge": 2.5, "Fe–Co": 2.5}, "neighbours": {"Fe": "12 Co (6 at 2.50 and 6 at 2.51 Å) [anticuboctahedron]", "Co1": "8 Co (2 at 2.49, 4 at 2.51 and 2 at 2.52 Å), 2 Fe at 2.50 Å and 2 Ge at 2.52 Å [anticuboctahedron]", "Co2": "8 Co (2 at 2.50 and 6 at 2.51 Å), 2 Ge at 2.50 Å and 2 Fe at 2.51 Å [anticuboctahedron]", "Ge": "12 Co (6 at 2.50 and 6 at 2.52 Å) [anticuboctahedron]"}, "shortest_distances_of_other_pairs_Å": {"Fe–Ge": 3.55}, "lowest_mixture_of_other_formulas": [{"formula": "Co2FeGe", "space_group": "Fm-3m", "share_of_atoms": 0.5, "formation_energy_eV_per_atom": -0.205, "structure_is_from": "the Materials Project"}, {"formula": "Co", "share_of_atoms": 0.5}], "energy_above_that_mixture_meV_per_atom": 158}, "structure": {"cell": {"a": 5.008, "c": 4.107}, "sites": [["Fe", "1a", 0, 0, 0], ["Co", "3j", 0.5011, 0.4989, 0], ["Co", "3k", 0.833, 0.167, 0.5], ["Ge", "1d", "1/3", "2/3", 0.5]], "relaxed_in": "r²SCAN", "before_relaxation": {"source": "a calculated one from the Alexandria database", "space_group": "P-6m2", "cell": {"a": 5.036, "c": 4.076}, "sites": [["Fe", "1a", 0, 0, 0], ["Co", "3j", 0.5006, 0.4994, 0], ["Co", "3k", 0.8333, 0.1667, 0.5], ["Ge", "1d", "1/3", "2/3", 0.5]]}}, "run_times": {"relaxation_and_ground_state": ["The learned potential PET-OMat, first guess at the structure, which DFT may not use (8 atoms): 11 s on 4 vCPUs (Intel Xeon).", "r²SCAN single point, 11 runs: from 14 s (8 atoms, 640 k-points, light settings) to 3.5 min (16 atoms, 384 k-points, spin-polarised, light settings) on 4 vCPUs, summing to 11 min.", "r²SCAN relaxation (8 atoms, 576 k-points, spin-polarised, 8 steps): 61 s on 4 vCPUs (Intel Xeon 6975P-C).", "r²SCAN relaxation, 2 runs (16 atoms, spin-polarised): 5 s (320 k-points, 7 steps) and 5 s (210 k-points, 8 steps) on one H100 GPU.", "r²SCAN single point, 3 runs (spin-polarised, light settings): from 72 s to 1.7 min (both of those: 8 atoms, 640 k-points) on 4 vCPUs (Intel Xeon 6975P-C), summing to 4.2 min.", "r²SCAN single point, 2 runs (spin-polarised, light settings): 83 s (8 atoms, 640 k-points) and 2.7 min (16 atoms, 320 k-points) on 16 vCPUs (AMD EPYC).", "r²SCAN single point, with its SCF unconverged (8 atoms, 640 k-points, spin-polarised, light settings): 4.9 min on 4 vCPUs (Intel Xeon 6975P-C).", "r²SCAN single point with band energies (8 atoms, 1,200 k-points, bands at 209 k-points, spin-polarised): 95 s on 4 vCPUs (AMD EPYC 7R32).", "Together these used 2.6 vCPU-hours and 10 s of an H100."]}}